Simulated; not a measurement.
{"formula": "Mo2SeS3", "space_group": "P3m1", "property": "vacancy", "of": {"defect": "Mo vacancy", "site": ["Mo", "1b", "1/3", "2/3", 0.4899], "charge": 0}, "method": {"name": "r²SCAN+rVV10 supercell, relaxed in a fixed cell", "program": "dft", "known_error": "In 25 pure metals the vacancy's energy was 0.3 eV from the measured one on average and up to 1.1 eV off, and five vacancies other than O's in compounds with a gap were 0.2 to 1.1 eV too low; no alloy or metallic compound was checked, and of magnetic compounds only two oxides, whose O vacancies were 0.3 and 0.9 eV too high."}, "notes": ["It is in a supercell of 72 atoms that repeats every 11.1 Å.", "In the compound the chemical potential of Mo is at most its element's, and wherever it is lower, the vacancy costs less by as much.", "A hybrid might put the form with bonded anions lowest, since a functional without exact exchange favours holes that are spread out. HSE with 34.5% exact exchange and spin–orbit coupling puts the Te–Te pair of CdTe's Cd vacancy 0.52 eV under the tetrahedral form (Kavanagh et al., arXiv:2103.00984).", "Only the neutral defect was calculated, though in a crystal with a gap a charged one may cost less.", "An element's sites are numbered in the order in which the structure lists them."], "caution": "The crystal's structure or ground state is in some doubt; see the notes after the results.", "structure": {"cell": {"a": 3.205, "c": 12.595}, "sites": [["Mo", "1a", 0, 0, 0], ["Mo", "1b", "1/3", "2/3", 0.4899], ["Se", "1a", 0, 0, 0.6252], ["S", "1a", 0, 0, 0.3682], ["S", "1b", "1/3", "2/3", 0.1228], ["S", "1b", "1/3", "2/3", 0.8773]], "relaxed_in": "r²SCAN+rVV10", "starting_structure": "a calculated one from the Materials Project"}, "values": {"formation_energy_with_its_atom_put_in_its_element_eV": 6.68, "the_same_with_no_atom_moved_eV": 6.88, "element_as": "bcc Mo (space group Im-3m)", "change_of_net_moment_muB": 0.0}, "ground_state": {"method": "r²SCAN+rVV10", "program": "dft", "energy_above_hull_meV_per_atom": 7, "magnetic_order": "none"}, "notes_on_the_results": {"notes": ["Of the sites that DFT relaxed, the cheapest is Mo2.", "Relaxing moves the nearest atoms: 3 S by 0.08 Å outwards; 3 Se by 0.07 Å inwards.", "The crystal's gap in r²SCAN+rVV10 is 0.80 eV, and the vacancy leaves 6.0 empty states in it, about 0.3 eV above the valence band.", "A learned potential (PET-OMat) gave DFT its first guesses, and found no other low minimum by pushing the atoms around this vacancy. 12 further starting structures for DFT had a new bond or two between the vacancy's anions. Those gave no clearly lower form. Also relaxed: Mo1 from its first guess, 0.27 eV higher (its largest move is S's 0.10 Å); Mo1 from a starting structure with bonded anions, 0.29 eV higher (its largest move is S's 0.10 Å); Mo2 from a starting structure with bonded anions, 0.43 eV higher (its largest move is S's 0.82 Å and its shortest new contact is S–Se at 2.22 Å); Mo1 from a starting structure with bonded anions, 0.57 eV higher; Mo1 from a starting structure with bonded anions, 1.14 eV higher.", "The remaining notes are on the crystal's structure and ground state.", "An estimate puts this formula's other structure higher. It rests on a stored DFT result in the DFT code's r²SCAN, shifted by a fit to the scale of the DFT code's r²SCAN+rVV10. Only the shift depends on a structure that a learned potential relaxed.", "At its size, the gap in r²SCAN+rVV10 is typically 20 to 40% too narrow, by our tests, and can be under half the real one."]}, "run_times": {"this_property": ["The learned potential PET-OMat, relaxations of a supercell with a vacancy (71 atoms, 2 defect positions): 38 s on 16 vCPUs (AMD EPYC).", "r²SCAN+rVV10 relaxation in a fixed cell, 3 runs (2×2×2 k-mesh): from 90 s (71 atoms, 6 steps) to 1.8 min (71 atoms, 7 steps) on 4 vCPUs (Intel Xeon 6975P-C), summing to 4.8 min.", "r²SCAN+rVV10 relaxation in a fixed cell, 13 runs (71 atoms, 2×2×2 k-mesh): from 51 s (8 steps) to 2.6 min (spin-polarised, 9 steps) on 16 vCPUs (AMD EPYC), summing to 17 min.", "r²SCAN+rVV10 single point, 8 runs: from 7 s (6 atoms, 576 k-points) to 2.8 min (71 atoms, 2×2×2 k-mesh, spin-polarised) on 4 vCPUs, summing to 9.8 min.", "r²SCAN+rVV10 single point, 27 runs (71 atoms): from 44 s (48 k-points) to 1.8 min (2×2×2 k-mesh, spin-polarised) on 16 vCPUs (AMD EPYC), summing to 30 min.", "Together these used 14 vCPU-hours.", "Its runs, timed or not, include those on the perfect crystal, but not any shared ones behind its element's energy."]}}